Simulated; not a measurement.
{"formula": "TiMnSi2", "space_group": "Pbam", "property": "magnetic ground state among collinear orders", "method": {"name": "r²SCAN", "program": "dft", "known_error": "On metals of V to Ni other than oxides and halides in our tests, it told rightly whether a magnet has a net moment or is an antiferromagnet in 82 of 96, made strong magnets' net moments 14% too large on average, and gave moments to 13 of 22 that have no magnetic order. Its competing phases and elements may have used one too. Put on one zero, their energies agreed within 0.13 meV per atom in nine of ten, but about one magnetic run in fifty ended in another state."}, "notes": ["The moments are spins alone, and a site's is that within a sphere whose radius is about 0.4 of its atom's shortest bond.", "A label such as Ti2 counts that element's sites, in the structure's order.", "r²SCAN can give a metal moments that are too large, or that the real one lacks, and can choose the wrong order."], "caution": "Some of these results are doubtful; see the notes after them.", "values": {"magnetic_order": "antiferromagnetic", "kind_of_order_is_decided_in_this_method": true, "net_moment_μB_per_formula_unit": 0.0, "site_moments_μB": {"Ti2": [0.14, -0.14], "Mn1": [1.83, -1.83], "Mn2": [1.72, -1.72]}, "list_of_orders": [{"order": "the ground state's order (spins opposed in all of the Mn1–Mn1 pairs at 3.76 Å, all of the Mn2–Mn2 pairs at 3.88 Å and all of the Mn1–Mn2 pairs at 4.29 Å)", "energy_meV_per_magnetic_atom": -10.8}, {"order": "spins opposed in all of the Mn1–Mn1 pairs at 3.76 Å, none of the Mn2–Mn2 pairs at 3.88 Å and all of the Mn1–Mn2 pairs at 4.29 Å", "energy_meV_per_magnetic_atom": -10.7}, {"order": "spins opposed in all of the Mn1–Mn1 pairs at 3.76 Å, none of the Mn2–Mn2 pairs at 3.88 Å and none of the Mn1–Mn2 pairs at 4.29 Å", "energy_meV_per_magnetic_atom": -3.2}, {"order": "parallel spins", "energy_meV_per_magnetic_atom": 0}]}, "structure": {"cell": {"a": 8.632, "b": 9.464, "c": 7.739}, "sites": [["Ti", "4g", 0.1683, 0.1802, 0], ["Ti", "8i", 0.1712, 0.4538, 0.2407], ["Mn", "4e", 0, 0, 0.2433], ["Mn", "8i", 0.0847, 0.7481, 0.2469], ["Si", "4g", 0.0385, 0.6198, 0], ["Si", "4g", 0.1292, 0.8972, 0], ["Si", "4h", 0.0411, 0.6232, 0.5], ["Si", "4h", 0.1223, 0.902, 0.5], ["Si", "8i", 0.1677, 0.1824, 0.3475]], "relaxed_in": "r²SCAN", "starting_structure": "a calculated one from the Materials Project"}, "ground_state": {"method": "r²SCAN", "program": "dft", "energy_above_hull_meV_per_atom": 0}, "notes_on_the_results": {"notes": ["By their coarse meshes of k-points, the list's energies can be several meV off.", "Spins are parallel out to 2.49 Å, and opposed in all of the Mn1–Mn1 pairs at 3.77 Å and in all of the Mn2–Mn2 pairs at 3.82 Å.", "This is the lowest state found from 75 collinear starts. The list's distances and energies, per Mn, are from rougher runs with fewer k-points, on the structure relaxed from parallel spins. With the two compared states relaxed and with the full k-points, this state lies 21 meV per Mn below parallel spins. The list leaves out further states, from +0.4 up."]}}